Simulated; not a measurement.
{"formula": "LaScO3", "space_group": "Pnma", "property": "point defect", "of": {"defect": "F on O's site", "site": ["O", "4c", 0.4679, 0.25, 0.598]}, "method": {"name": "HSE06 supercell at one k-point, with the atoms held where r²SCAN left them after a search in PBEsol, and corrected for its size", "program": "VASP 6.6.1, with our DFT code for the band gap and the permittivities, and pydefect 0.10.1 for the correction", "known_error": "Twenty donors' levels were 0.13 eV from measured ones on average, but the eight deeper than 0.1 eV were 0.3 off and the worst 1.2."}, "notes": ["Only the nearest neighbours are listed, so longer bonds may be left out.", "The remaining notes are on the crystal's structure and ground state.", "The gap in r²SCAN is typically 20 to 30% too narrow, by our tests."], "caution": "Some of these results are doubtful; see the notes after them.", "values": {"host_band_gap_eV": 5.85, "stable_charges": null, "transition_levels": [{"charges": "+1/-1", "above_valence_band_eV": null, "below_conduction_band_eV": null}]}, "structure": {"cell": {"a": 5.796, "b": 8.097, "c": 5.678}, "sites": [["La", "4c", 0.0438, 0.25, 0.4891], ["Sc", "4a", 0, 0, 0], ["O", "4c", 0.4679, 0.25, 0.598], ["O", "8d", 0.2042, 0.5522, 0.7043]], "relaxed_in": "r²SCAN", "starting_structure": "a measured one from the Crystallography Open Database"}, "ground_state": {"method": "r²SCAN", "program": "our DFT code", "energy_above_hull_meV_per_atom": 0, "magnetic_order": "none"}, "notes_on_the_results": {"notes": ["Charges from +1 to −1 were calculated, in a supercell of 80 atoms whose images lie 11.4 Å apart. There, at one mean-value k-point, away from Γ, VASP relaxed ten defect structures with PBEsol, and then, with r²SCAN, the best at each charge that the defect held. A relaxation stops, often at its first step in the second functional, once it is predicted to gain under 4 meV more in the first or 8 meV in the second, and that gain is counted. One that runs out of steps may have up to 50 meV left. The size correction (after Kumagai and Oba) uses a static permittivity of 29 to 31 by axis. Of two sites it is on the one that is lowest at a charge of +1, by 0.04 eV in PBEsol. Its other charges were started only there, and on another site its levels may differ.", "VASP then ran HSE06 on three of the defect's structures and on the perfect cell, with the atoms held. Those are the states that were stable in r²SCAN or might become so, and the hybrid hasn't tested any other charge. The valence-band top is the perfect cell's highest level, moved by r²SCAN's step from its k-point to the true top, and the gap of 5.8 eV is HSE06's by our DFT code.", "As the Fermi level rises through the gap, the defect's charge seems to go from +1 to −1. (+1/−1) isn't settled: at a charge of 0, the study in r²SCAN, with self-interaction taken out, traps its electron, and the hybrid binds it less than that study does, and by under 0.6 eV if at all, on a structure from that study. Whatever that state's energy, the charges +1 and −1 cross 5.69 eV above the valence-band top and 0.15 eV below the conduction-band bottom, so the donor level is at least that deep. The charge of −1 may not be stable at all, since the state at a charge of 0 may lie lower.", "Counting from the valence-band top, the study from r²SCAN's energies, in the same gap, has (+1/−1) at 5.53 eV.", "At a charge of +1, it has 2 Sc at 2.23 Å and 2 La at 2.50 to 2.64 Å, where O had 2 Sc at 2.11 Å and 2 La at 2.39 to 2.53 Å. At a charge of −1, it has 2 Sc at 2.28 Å, 2 La at 2.32 to 2.43 Å and 3 O at 2.66 to 2.73 Å, where O had 2 Sc at 2.11 Å and 2 La at 2.39 to 2.53 Å, and lies 0.8 Å off the site.", "Much of the conduction-band bottom lies on La, whose 4f levels r²SCAN misplaces, so the defect's levels are less sure than usual.", "These further numbers aren't settled. A state at a charge of 0 isn't counted, since a carrier is bound less than in r²SCAN with its self-interaction taken out. If it is counted, then by HSE06's own states, at +1, 0 and −1, the metastable (+1/0) lies 0.02 eV below the conduction-band bottom. The energy of so spread an electron depends on the cell. At its one k-point, the perfect crystal's lowest empty level lies 0.22 eV above the conduction-band bottom, and the electron gains up to 0.12 eV by exchange with itself.", "HSE06 often makes so wide a gap too narrow, by a few tenths of an eV or, in the widest, by over 2 eV, so levels may lie further from one edge or both than is given, and one just inside the true gap may be missed."]}, "run_times": {"this_property": ["Our DFT code, r²SCAN single point (20 atoms, 36 k-points): 10 s on 4 vCPUs (AMD EPYC).", "Our DFT code, HSE06 single point with band energies (20 atoms, 24 k-points, bands at 4 k-points): 71 s on 16 vCPUs (AMD EPYC).", "Our DFT code, r²SCAN single point with band energies (20 atoms, 90 k-points, bands at 4 k-points): 12 s on 4 vCPUs (AMD EPYC).", "Our DFT code, r²SCAN DFPT Γ-point phonons, permittivity and Born charges with their ground state (20 atoms, 36 k-points, further k-points of its own for the field's response): 31 s on 16 vCPUs (AMD EPYC).", "pydefect, finite-size charge corrections, 18 runs: 2 to 4 s each on 4 vCPUs, summing to 50 s.", "Its runs, timed or not, include those on the perfect crystal, and the semilocal search for the defect's structures."]}}